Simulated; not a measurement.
{"formula": "Sr2BiRhO6", "space_group": "C2/m", "property": "infrared spectrum", "method": {"name": "r²SCAN, from the harmonic vibrations at Γ and the Born charges", "program": "dft", "known_error": "In our tests of r²SCAN on 200 measured infrared and Raman lines of 41 crystals, half of the frequencies were within 1.6% and nine in ten within 7%, soft ones worst, but no intensity was compared with a measurement."}, "notes": ["By symmetry, the optical modes are 7Ag + 5Bg, seen in Raman spectra alone; and 6Au + 9Bu, seen in infrared spectra alone.", "Only a few kinds of bond are examined in naming a mode's motion, so it may also stretch others.", "The lines are at their harmonic, transverse frequencies. Stability away from Γ wasn't calculated. Intensities are areas, averaged over directions and for a mole of the formula as it's written. A relative one has the largest as 100, and is null where symmetry forbids the line. Brackets give the direction of the field that is absorbed. Only the main shares of the kinetic energy are given.", "The values leave out spin–orbit coupling."], "caution": "Some of these results are doubtful; see the notes after them.", "structure": {"cell": {"a": 9.889, "b": 5.708, "c": 5.858, "beta": 125.34}, "sites": [["Sr", "4i", 0.2459, 0, 0.7351], ["Bi", "2a", 0, 0, 0], ["Rh", "2d", 0, 0.5, 0.5], ["O", "4i", 0.2575, 0, 0.1673], ["O", "8j", 0.053, 0.2551, 0.3087]], "relaxed_in": "r²SCAN", "starting_structure": "a calculated one, made by putting other elements into a structure from the Materials Project or the Crystallography Open Database and relaxing it with the learned potential PET-OMat"}, "values": {"infrared_active_lines": 15, "strongest_line_cm-1": null}, "ground_state": {"method": "r²SCAN", "program": "dft", "energy_above_hull_meV_per_atom": 38, "magnetic_order": "none"}, "notes_on_the_results": {"notes": ["In r²SCAN the least direct gap is only 0.24 eV, under our limit of 0.3 eV, below which the response to a field may not be converged. So the spectrum's numbers are only as calculated, and none but the number of lines counts as a value.", "The second strongest line, at 488 cm⁻¹, is 93% as strong as the strongest, so a small error could make them change places.", "The Born charges, as means over directions and each element's atoms, are 2.48 for Sr, 5.56 for Bi, 0.52 for Rh and −1.84 for O. A line's dipole needn't follow from the mean Born charges, since their principal values run from −0.29 to 1.54 for Rh and from −3.57 to −0.77 for O.", "The remaining notes are on the crystal's structure and ground state.", "In r²SCAN, a gap as narrow as this crystal's is often half the real one, or less."]}, "run_times": {"this_property": ["r²SCAN DFPT Γ-point phonons, permittivity and Born charges with their ground state (10 atoms, 300 k-points, 11×11×11 k-mesh for the density and further k-points of its own for the field's response): 82 s on 16 vCPUs (AMD EPYC).", "r²SCAN DFPT Γ-point phonons with their ground state (10 atoms, 1,176 k-points): 64 s on 16 vCPUs (AMD EPYC).", "Together these used 39 vCPU-minutes."]}}